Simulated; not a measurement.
{"formula": "Ca2YInO", "space_group": "P4/mmm", "property": "optical response and colour of a metal", "method": {"name": "r²SCAN", "program": "dft", "known_error": "In our tests on 21 metals, its reflectance near 633 nm missed the measured one by 4 percentage points in the median, but by 19 to 28 in copper, TiN and AuAl₂, and in an earlier test by 38 in VN."}, "notes": ["The spectrum is that of independent particles, without local fields or spin–orbit coupling. The free electrons' damping isn't calculated, but taken as 0.1 eV. The transitions between bands are smeared by 0.1 eV, and their lifetimes, which would smooth peaks and dips, are left out.", "A reflectance is a flat surface's at normal incidence, and the colour is that of its mirror reflection in daylight. They and ε are means over polarisations. The film is free-standing and has that mean ε, and the sunlight is AM1.5G. The sphere is far smaller than the wavelength, and a value for a range is a mean over photon energy. The dip is the lowest clear local minimum from 390 to 750 nm, and its place is only rough."], "caution": "Some of these results are doubtful; see the notes after them.", "structure": {"cell": {"a": 4.791, "c": 4.857}, "sites": [["Ca", "2e", 0, 0.5, 0.5], ["Y", "1a", 0, 0, 0], ["In", "1c", 0.5, 0.5, 0], ["O", "1b", 0, 0, 0.5]], "relaxed_in": "r²SCAN", "starting_structure": "a calculated one from the Open Quantum Materials Database"}, "values": {"unscreened_plasma_energy_of_free_electrons_eV": null, "polarisation_of_plasmon_and_onset": "none, as they are those of the mean ε", "lowest_plasmon_eV": null, "interband_onset_eV": null, "reflectance_percent": {"450 nm": 48, "550 nm": 46, "633 nm": 45, "650 nm": 45}, "permittivity_at_633_nm": {"ε1": 6.7, "ε2": 16}, "dip_in_reflectance": {"wavelength_nm": 400, "reflectance_percent": 38}, "interband_ε2": {"0.5 eV": 22, "0.75 eV": 16, "1 eV": 14, "1.25 eV": 14, "1.5 eV": 14, "2 eV": 16, "3 eV": 8.0, "5 eV": 5.6}, "colour_CIELAB": {"L*": 73, "a*": 0, "b*": -1, "C*": 1}, "sunlight_absorbed_by_an_opaque_piece_percent": 56, "daylight_through_a_10_nm_film_percent": 29, "width_of_hyperbolic_range_eV": 0.0, "absorption_of_a_small_sphere_in_water_um2_per_um3": {"400 to 700 nm": 19, "700 to 1350 nm": 5.1}, "mean_interband_ε2_from_800_to_2500_nm": 15}, "ground_state": {"method": "r²SCAN", "program": "dft", "energy_above_hull_meV_per_atom": 0, "magnetic_order": "none"}, "notes_on_the_results": {"notes": ["In this method it is a semimetal, whose few free carriers depend on how the Fermi level is smeared. Their plasma energy comes out about 0.9 eV (1.0 across c and 0.5 along c), which is too rough to count as a value, and the plasmon gets none either.", "Up to 8 eV, the mean ε₂ of the transitions between bands has a local peak of 7.0 at 4.7 eV. It is already over 1 at 0.3 eV, the lowest energy that is looked at, so no onset is given.", "At 633 nm, depending on the polarisation, it reflects 47% across c and 42% along c, a contrast of 6 points by the unrounded values.", "Between 0.5 and 5 eV, a small sphere of it in water absorbs with its most prominent peak at 3.67 eV, where its cross-section for each volume is 60 μm² per μm³ and ε is −1.9 + 5.4i for the polarisation that absorbs most. By 5 eV that cross-section has risen further, to 76. The sphere's plasmon needs ε₁ near −3.5 and a small ε₂.", "From 2.53 eV to 3.48 eV, ε₁ is negative for one polarisation and positive for another, and that is the widest of several such stretches. But to count as hyperbolic it has to be larger in size than ε₂ in both, and no such range is 0.05 eV wide. Within that stretch it comes nearest at 2.98 eV, where ε is −1.6 + 8.6i across c and 1.4 + 7.0i along c.", "The remaining notes are on the crystal's structure and ground state.", "The ground state's bands, in r²SCAN, touch or overlap only slightly, and that functional can close a real gap."]}, "run_times": {"this_property": ["r²SCAN single point with independent-particle optics (5 atoms, 588 k-points, 48 empty bands): 13 min on 4 vCPUs (AMD EPYC)."]}}